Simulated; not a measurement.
{"material": "amorphous Sc₀.₆Ca₀.₄O₁.₃ on 4H-SiC", "family": "amorphous insulators on GaN and silicon carbide", "design": {"channel": "4H-SiC", "host": "Sc", "guest": "Ca", "share": 0.4, "nitrogen": 0}, "what": "one cell of amorphous Sc₀.₆Ca₀.₄O₁.₃", "formula": "Ca19Sc28O61", "method": "Quenched from the melt with the learned potential PET-MAD, which also gave the vibrations, and relaxed with its cell in r²SCAN (our DFT code). The gap with vibrations is from one snapshot, so its difference from the gap at rest is noisy. A gap is at Γ. It passes over one filled level for every 20 anions, and up to as many empty ones that are spread over fewer than ten atoms. Our DFT code is version 0.2.0, and VASP is version 6.6.1, in our patched build r10. PET-MAD gives forces in two ways, as the gradient of its energy and by a quicker direct prediction, which needn't agree with it. This cell was quenched with the gradient, and the glasses in the method's own check against measurements with the direct forces. The optical permittivity is from r²SCAN in VASP.", "check_against_measurements": {"summary": "Barriers for holes were compared with 18 photoemission values from three groups, mostly of simple oxides on GaN. A change of insulator within one group's values was 0.63 eV off, against 1.03 eV for predicting no change, but among the metal oxides alone it was hardly better than predicting no change. Barriers for electrons failed the same check (1.6 eV off, no better than no change), and oxynitrides, the interface's own dipole and the other properties are unchecked.", "properties": {"barrier for holes": {"bar": "missed, with an error in a change of 0.63 eV, where 0.5 was allowed and predicting no change gives 1.03", "least_change_taken_as_resolved": "0.65 eV"}}, "failed": {"barrier for electrons": "an error in a change of 1.63 eV, against a bar of 0.50 and 1.60 for predicting no change"}}, "known_limit": "Against 12 measured cases on GaN and SiC, ten of this method's conduction edges were within about 0.8 eV, as often high as low. MgO's was about 3 eV too low, and that of an oxide of Al and Ti 1.5 eV too high. So a change in the barrier for electrons between insulators was no better than predicting none.", "caveats": ["By our own rule, a cell is partly crystallised if its cations' strongest Bragg peak is over half a perfect crystal's. Glassy ones have 0.15 to 0.4 of it, and some lie between.", "The hybrid's gaps of these glasses can miss those of real films by about 2 eV either way. Silica's is 9.9 eV against a measured 8.9 (Afanas'ev and Stesmans, 2000), and MgO's barriers on GaN are 2.3 eV for holes and 0.1 for electrons, against a measured 1.2 and 2.8 (Supardan and colleagues, 2019)."], "quench_ps": 14.1, "partly_crystallised": false, "density_g_cm3": 3.271, "optical_permittivity_zz": 3.669, "gap_ev": {"r2scan": 4.214, "hse06": 5.219, "dielectric_dependent_pbe0": 6.16, "dielectric_dependent_pbe0_with_vibrations": 6.035}, "cations": {"Ca": {"anions_around": 5.579, "median_bond_angstrom": 2.343}, "Sc": {"anions_around": 5.286, "median_bond_angstrom": 2.083}}, "largest_force_left_ev_angstrom": 0.012, "structure_from_learned_potential": {"lattice_angstrom": [[11.457, 0.0, 0.0], [0.0, 11.457, 0.0], [0.0, 0.0, 11.457]], "sites_fractional": [["Sc", 0.0779, 0.6276, 0.2646], ["Ca", 0.8361, 0.1139, 0.2201], ["Sc", 0.4167, 0.9747, 0.1594], ["O", 0.0842, 0.9557, 0.725], ["Ca", 0.6909, 0.1349, 0.7399], ["O", 0.9666, 0.4878, 0.1795], ["Ca", 0.8217, 0.8333, 0.2772], ["Sc", 0.2253, 0.0531, 0.6735], ["O", 0.9897, 0.9661, 0.2555], ["O", 0.5843, 0.5296, 0.8083], ["O", 0.1824, 0.4418, 0.9437], ["Sc", 0.4365, 0.5039, 0.8951], ["O", 0.2364, 0.9981, 0.2652], ["O", 0.7224, 0.2363, 0.9022], ["O", 0.3568, 0.371, 0.7652], ["O", 0.8102, 0.1866, 0.6067], ["Sc", 0.8413, 0.3099, 0.4846], ["Sc", 0.9392, 0.6587, 0.803], ["Ca", 0.2348, 0.7779, 0.7103], ["Sc", 0.2485, 0.0106, 0.9426], ["Ca", 0.3194, 0.5009, 0.3782], ["Ca", 0.1693, 0.6422, 0.983], ["O", 0.1865, 0.6467, 0.5835], ["O", 0.728, 0.4976, 0.0689], ["Sc", 0.2864, 0.421, 0.1019], ["O", 0.1925, 0.7671, 0.3113], ["O", 0.8826, 0.9211, 0.5793], ["Ca", 0.609, 0.6046, 0.1856], ["Sc", 0.7933, 0.6439, 0.4842], ["O", 0.368, 0.1065, 0.0265], ["O", 0.1258, 0.4922, 0.3687], ["O", 0.6369, 0.4336, 0.2889], ["O", 0.1111, 0.1826, 0.6464], ["O", 0.4455, 0.5673, 0.5704], ["O", 0.4326, 0.6198, 0.0303], ["Sc", 0.5284, 0.7413, 0.432], ["O", 0.7828, 0.0273, 0.0373], ["Sc", 0.4327, 0.2545, 0.6037], ["O", 0.548, 0.2654, 0.4672], ["Sc", 0.1181, 0.8891, 0.1618], ["Sc", 0.0371, 0.3575, 0.2944], ["O", 0.1461, 0.2199, 0.365], ["O", 0.4619, 0.6243, 0.3284], ["O", 0.4272, 0.3589, 0.9961], ["O", 0.9295, 0.5253, 0.9112], ["Sc", 0.1501, 0.319, 0.803], ["Sc", 0.3929, 0.2332, 0.8792], ["O", 0.67, 0.233, 0.1803], ["O", 0.1648, 0.9548, 0.5056], ["O", 0.7802, 0.4742, 0.5113], ["O", 0.5749, 0.8117, 0.7934], ["Ca", 0.7461, 0.8347, 0.6905], ["Sc", 0.5362, 0.2878, 0.2814], ["O", 0.224, 0.5702, 0.1635], ["O", 0.4076, 0.835, 0.5373], ["O", 0.2923, 0.865, 0.0624], ["O", 0.4675, 0.119, 0.2479], ["O", 0.8673, 0.2925, 0.3149], ["O", 0.357, 0.6366, 0.7891], ["O", 0.0818, 0.7455, 0.8399], ["Sc", 0.7109, 0.8747, 0.994], ["Ca", 0.4781, 0.9582, 0.6828], ["Sc", 0.9914, 0.9106, 0.8665], ["O", 0.7378, 0.7641, 0.1141], ["Ca", 0.8729, 0.6309, 0.0689], ["Sc", 0.2941, 0.5139, 0.6523], ["Ca", 0.436, 0.7963, 0.9295], ["O", 0.6889, 0.7052, 0.3553], ["O", 0.3641, 0.1006, 0.5701], ["O", 0.5002, 0.169, 0.7592], ["O", 0.145, 0.3211, 0.1437], ["O", 0.6473, 0.6996, 0.5775], ["O", 0.8448, 0.7934, 0.8739], ["Ca", 0.2777, 0.1903, 0.2222], ["Sc", 0.0199, 0.3846, 0.0253], ["Ca", 0.6019, 0.1337, 0.0379], ["Sc", 0.086, 0.0544, 0.3774], ["O", 0.9464, 0.1056, 0.4597], ["O", 0.9007, 0.673, 0.6354], ["O", 0.003, 0.2764, 0.8811], ["Sc", 0.9638, 0.0779, 0.6491], ["O", 0.4478, 0.8714, 0.3068], ["O", 0.8976, 0.268, 0.0863], ["O", 0.721, 0.9993, 0.341], ["O", 0.319, 0.9342, 0.7997], ["O", 0.3168, 0.3677, 0.5283], ["Ca", 0.7394, 0.4327, 0.8909], ["Ca", 0.5886, 0.4704, 0.4725], ["Ca", 0.0295, 0.5384, 0.5413], ["Sc", 0.7851, 0.0342, 0.4938], ["O", 0.8788, 0.0435, 0.8053], ["O", 0.04, 0.7347, 0.12], ["O", 0.083, 0.9776, 0.9994], ["O", 0.9444, 0.6882, 0.3894], ["O", 0.6436, 0.9964, 0.5931], ["O", 0.3783, 0.3626, 0.2452], ["Ca", 0.531, 0.0387, 0.4145], ["Ca", 0.0301, 0.8041, 0.5307], ["O", 0.546, 0.9289, 0.0415], ["O", 0.2398, 0.1586, 0.8321], ["Ca", 0.3528, 0.7111, 0.1916], ["Sc", 0.8734, 0.1662, 0.9443], ["Sc", 0.2898, 0.8785, 0.4043], ["Sc", 0.7738, 0.3749, 0.1848], ["Sc", 0.5292, 0.6555, 0.7012], ["Sc", 0.1537, 0.2996, 0.5259], ["O", 0.1351, 0.4249, 0.6684], ["O", 0.9986, 0.3578, 0.4868]]}, "structure_after_r2scan": {"lattice_angstrom": [[11.576, 0.234, 0.059], [0.234, 11.413, -0.203], [0.059, -0.203, 11.523]], "sites_fractional": [["Sc", 0.0826, 0.6321, 0.2601], ["Ca", 0.8408, 0.1109, 0.2244], ["Sc", 0.412, 0.9776, 0.1392], ["O", 0.0719, 0.9477, 0.7194], ["Ca", 0.678, 0.1436, 0.7423], ["O", 0.982, 0.4886, 0.1774], ["Ca", 0.8267, 0.8291, 0.2854], ["Sc", 0.2082, 0.0525, 0.6728], ["O", 0.9891, 0.9656, 0.2562], ["O", 0.6105, 0.5242, 0.8104], ["O", 0.167, 0.4057, 0.947], ["Sc", 0.4629, 0.509, 0.9016], ["O", 0.2258, 0.9991, 0.2593], ["O", 0.7055, 0.2345, 0.9132], ["O", 0.3941, 0.3782, 0.7535], ["O", 0.8035, 0.1958, 0.6159], ["Sc", 0.8747, 0.3022, 0.4936], ["Sc", 0.9239, 0.6642, 0.8017], ["Ca", 0.2236, 0.7711, 0.7351], ["Sc", 0.2404, 0.0194, 0.9382], ["Ca", 0.3307, 0.5061, 0.3784], ["Ca", 0.1252, 0.6081, 0.9764], ["O", 0.2049, 0.6476, 0.5913], ["O", 0.7359, 0.4883, 0.0825], ["Sc", 0.2807, 0.405, 0.0996], ["O", 0.1936, 0.7678, 0.2947], ["O", 0.8761, 0.9295, 0.5702], ["Ca", 0.6093, 0.6105, 0.1914], ["Sc", 0.805, 0.6373, 0.4848], ["O", 0.3558, 0.1179, 0.021], ["O", 0.1383, 0.5031, 0.3622], ["O", 0.6273, 0.4318, 0.3054], ["O", 0.086, 0.1845, 0.6532], ["O", 0.465, 0.5795, 0.5629], ["O", 0.4737, 0.6338, 0.0271], ["Sc", 0.5294, 0.7134, 0.4491], ["O", 0.7824, 0.0276, 0.0442], ["Sc", 0.4324, 0.2587, 0.6077], ["O", 0.5491, 0.2588, 0.474], ["Sc", 0.1137, 0.8893, 0.1537], ["Sc", 0.05, 0.3627, 0.3063], ["O", 0.1512, 0.2164, 0.3729], ["O", 0.4521, 0.6365, 0.3193], ["O", 0.4212, 0.3657, 0.9902], ["O", 0.9345, 0.5383, 0.9146], ["Sc", 0.112, 0.3104, 0.8018], ["Sc", 0.3783, 0.2419, 0.8703], ["O", 0.6704, 0.2286, 0.1946], ["O", 0.1657, 0.9563, 0.498], ["O", 0.8003, 0.4682, 0.5134], ["O", 0.565, 0.814, 0.7754], ["Ca", 0.7418, 0.8461, 0.6841], ["Sc", 0.5323, 0.2824, 0.2945], ["O", 0.2277, 0.5668, 0.1371], ["O", 0.432, 0.8622, 0.5002], ["O", 0.2915, 0.875, 0.0459], ["O", 0.47, 0.1154, 0.2417], ["O", 0.8809, 0.3035, 0.3213], ["O", 0.3735, 0.6323, 0.7952], ["O", 0.0667, 0.7416, 0.8436], ["Sc", 0.7135, 0.8769, 0.0033], ["Ca", 0.4724, 0.9599, 0.6738], ["Sc", 0.9827, 0.9114, 0.8659], ["O", 0.739, 0.7667, 0.1222], ["Ca", 0.8694, 0.6241, 0.082], ["Sc", 0.3096, 0.5116, 0.6567], ["Ca", 0.4409, 0.7992, 0.9222], ["O", 0.6904, 0.7006, 0.3637], ["O", 0.313, 0.145, 0.5749], ["O", 0.4848, 0.1565, 0.7546], ["O", 0.1433, 0.3072, 0.1532], ["O", 0.6642, 0.6894, 0.5867], ["O", 0.832, 0.8043, 0.869], ["Ca", 0.2796, 0.1864, 0.2315], ["Sc", 0.0158, 0.3642, 0.0438], ["Ca", 0.5917, 0.1415, 0.0471], ["Sc", 0.0834, 0.0561, 0.377], ["O", 0.9372, 0.1172, 0.4587], ["O", 0.9126, 0.6779, 0.631], ["O", 0.9627, 0.2858, 0.8806], ["Sc", 0.949, 0.0781, 0.6532], ["O", 0.4342, 0.8729, 0.2688], ["O", 0.8921, 0.2575, 0.0955], ["O", 0.7271, 0.9975, 0.34], ["O", 0.3079, 0.9399, 0.7873], ["O", 0.3251, 0.3802, 0.5265], ["Ca", 0.7614, 0.4233, 0.8994], ["Ca", 0.6132, 0.4467, 0.4967], ["Ca", 0.0541, 0.5425, 0.5451], ["Sc", 0.7747, 0.0477, 0.4946], ["O", 0.867, 0.0433, 0.8058], ["O", 0.032, 0.735, 0.1189], ["O", 0.0766, 0.9812, 0.9931], ["O", 0.951, 0.6906, 0.3874], ["O", 0.6414, 0.0023, 0.5944], ["O", 0.3765, 0.3575, 0.244], ["Ca", 0.5389, 0.9998, 0.3852], ["Ca", 0.0315, 0.8119, 0.5324], ["O", 0.5469, 0.9376, 0.0264], ["O", 0.2245, 0.1666, 0.8295], ["Ca", 0.3522, 0.7079, 0.1705], ["Sc", 0.8561, 0.1614, 0.9505], ["Sc", 0.2922, 0.8797, 0.3812], ["Sc", 0.7662, 0.369, 0.2028], ["Sc", 0.5483, 0.6494, 0.7075], ["Sc", 0.1781, 0.285, 0.5369], ["O", 0.1534, 0.4229, 0.68], ["O", 0.0258, 0.3624, 0.4923]]}, "run_times": ["r²SCAN and HSE06 on the channel's crystal in our DFT code (8 atoms): 8 s on 16 vCPUs (Intel Xeon).", "melt and quench of the insulator on the channel with PET-MAD, 10 runs (279 atoms): 805 to 2,289 s each on 16 vCPUs (AMD EPYC, Intel Xeon).", "r²SCAN relaxation of the stack in our DFT code, 10 runs (375 atoms): 198 to 532 s each on 16 vCPUs (AMD EPYC, Intel Xeon).", "melt, quench and vibrations of the glass with PET-MAD, on its energy's gradient, 6 runs (108 atoms): 2,335 to 2,747 s each on 4 vCPUs (Intel Xeon).", "r²SCAN relaxation of the glass in our DFT code, 6 runs (108 atoms): 137 to 503 s each on 16 vCPUs (AMD EPYC, Intel Xeon).", "levels of the glass in our DFT code, once with HSE06 and twice with dielectric-dependent PBE0, 6 runs (108 atoms): 348 to 653 s each on 16 vCPUs (AMD EPYC, Intel Xeon)."]}